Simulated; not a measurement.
{"formula": "Y4Co3Ga16", "space_group": "P4/mmm", "property": "plasma frequency and Fermi velocity", "method": {"name": "r²SCAN", "program": "The DFT code and BoltzTraP2 26.3.1", "known_error": "In our tests on 28 metals, its plasma frequencies missed the measured ones by 13% in the median and were mostly too high, most of all in the magnets Fe and FeSn, at 1.7 and 2.6 times the measured."}, "notes": ["BoltzTraP2 interpolated the bands from 147 irreducible k-points. The sums over the Fermi surface are at 300 K, without spin–orbit coupling. The plasma frequency is Drude's, unscreened. All electrons are taken to have one mean free path λ, which isn't calculated. Correlations that make electrons heavier are left out."], "values": {"plasma_frequency_eV": 2.69, "rms_fermi_velocity_1e5_m_per_s": 5.58, "resistivity_times_mean_free_path_1e-16_ohm_m2": 40.2, "lowest_plasma_frequency_eV": 1.5, "highest_plasma_frequency_eV": 3.12, "resistivity_times_mean_free_path_along_best_axis_1e-16_ohm_m2": 30.7, "resistivity_times_mean_free_path_along_worst_axis_1e-16_ohm_m2": 106}, "structure": {"cell": {"a": 5.978, "c": 11.015}, "sites": [["Y", "4i", 0, 0.5, 0.1953], ["Co", "1a", 0, 0, 0], ["Co", "2e", 0, 0.5, 0.5], ["Ga", "2g", 0, 0, 0.2194], ["Ga", "2h", 0.5, 0.5, 0.1931], ["Ga", "4j", 0.281, 0.281, 0], ["Ga", "8r", 0.2493, 0.2493, 0.3854]], "relaxed_in": "r²SCAN", "starting_structure": "a calculated one from the Materials Project"}, "ground_state": {"method": "r²SCAN", "program": "dft", "energy_above_hull_meV_per_atom": 0, "magnetic_order": "none"}, "notes_on_the_results": {"notes": ["The plasma frequency is 3.12 eV in the ab plane and 1.50 along c, with a root mean square of 2.69. On their own k-mesh, these sums have 0.15 states per eV and atom at the Fermi level.", "The resistivity times λ is 30.7 × 10⁻¹⁶ Ω m² in the ab plane and 106 along c, with a harmonic mean of 40.2."]}, "run_times": {"this_property": ["r²SCAN single point with band energies, 5 runs (23 atoms, 128 k-points): from 15 s (bands at 65 k-points) to 78 s (bands at 320 k-points) on 16 vCPUs (AMD EPYC), summing to 3.7 min.", "BoltzTraP2, band interpolation and Boltzmann transport, 3 runs (23 atoms, 9 bands): from 3 s (30 irreducible k-points) to 3 s (147 irreducible k-points) on 4 vCPUs (Intel Xeon), summing to 9 s.", "Together these used 60 vCPU-minutes."]}}